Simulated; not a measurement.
{"formula": "Ti6Co16Si7", "space_group": "Fm-3m", "property": "surface energy and work function", "of": {"face": "(1 1 0)", "terminations": ["2 Co, with 2 Ti at 0.37 Å beneath it as cut", "Ti2Co8Si3, with 2 Co at 1.24 Å beneath it as cut"]}, "method": {"name": "r²SCAN on a slab", "program": "dft", "known_error": "In our r²SCAN tests on four faces of Fe and Ni, work functions were 0.25 to 1.0 eV too low, and Fe's mean surface energy matched measurement; other magnets' are untested."}, "notes": ["The slab was started in the crystal's magnetic order, and no other was tried at the face.", "The surface stress is rough: in our test on one face of a metal, it went from 0.8 to 1.9 N/m with the mesh and the thickness.", "The moments are sizes, for each element's outermost atoms, however deep those lie. Each is within a sphere whose radius is about 0.4 of its atom's shortest bond, so a change in that bond at the face changes the value by that alone.", "The cut breaks 20.7 Co–Co (2.47 to 2.63 Å), 16.1 Co–Si (2.26 to 2.44 Å), 13.8 Ti–Co (2.69 to 2.70 Å), 9.2 Ti–Si (2.81 Å) and 6.9 Ti–Ti (3.23 Å) bonds per nm², for the two new faces together.", "The slab's two sides differ, so its energy and stress are their means, and any pair of numbers is in the order of the terminations.", "The slab is bare and stoichiometric. A learned potential (PET-OMat) chose its cut and starting positions, from which r²SCAN relaxed it, with its middle held. A reconstruction may have been missed, and no other thickness was tried.", "The remaining notes are on the crystal's structure and ground state.", "r²SCAN puts the magnetic metals Cr, Fe and Co too low in energy beside many of their compounds, so one that has been made can seem unstable, most of all where that element is among its competing phases.", "r²SCAN can give a metal moments that are too large, or that the real one lacks, and can choose the wrong order."], "structure": {"cell": {"a": 11.077}, "sites": [["Ti", "24e", 0.2938, 0, 0], ["Co", "32f", 0.1188, 0.1188, 0.1188], ["Co", "32f", 0.3292, 0.3292, 0.3292], ["Si", "4a", 0, 0, 0], ["Si", "24d", 0, 0.25, 0.25]], "relaxed_in": "r²SCAN", "starting_structure": "a calculated one from the Materials Project", "slab": {"atoms": 87, "thickness_A": 11.7, "surface_cell": {"a": 7.83, "b": 11.08, "gamma": 90.0}}}, "values": {"mean_surface_energy_J_per_m2": 2.36, "work_function_eV": [4.51, 4.54], "mean_tensile_surface_stress_averaged_over_directions_N_per_m": 1.9, "outer_atoms_move_out_from_slab_middle_A": [{"Co": -0.18}, {"Ti": -0.21, "Co": -0.02, "Si": {"least": -0.09, "greatest": 0.09}}], "moment_within_spheres_of_topmost_atoms_μB": [{"Co": 1.25}, {"Co": 1.42}], "their_moment_within_spheres_in_the_crystal_μB": [{"Co": 1.14}, {"Co": {"least": 0.74, "greatest": 1.14}}]}, "ground_state": {"method": "r²SCAN", "program": "dft", "energy_above_hull_meV_per_atom": 69, "magnetic_order": "antiferromagnetic"}, "run_times": {"this_property": ["The learned potential PET-OMat, first guess at the structure, which DFT may not use (29 atoms): 13 s on 4 vCPUs (AMD EPYC).", "The learned potential PET-OMat, screening and relaxations of candidate slabs, 3 runs (at most 96 atoms): from 48 s (1 face) to 2.4 min (3 faces) on 16 vCPUs, summing to 4.2 min.", "r²SCAN relaxation in a fixed cell, 4 runs (spin-polarised, cell with vacuum, 6 steps): from 4.7 min (58 atoms, 25 k-points) to 19 min (87 atoms, 20 k-points) on 16 vCPUs (Intel Xeon), summing to 39 min.", "r²SCAN single point, 7 runs (spin-polarised): from 83 s (58 atoms, 49 k-points, cell with vacuum) to 6.2 min (29 atoms, 595 k-points) on 16 vCPUs, summing to 23 min.", "Together these used 18 vCPU-hours.", "These runs were for 4 cuts of its faces together."]}}